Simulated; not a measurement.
{"step": "HCOOH* → COOH* + H*", "covered_by": "PhEt*, 2 in the cell, or 1.2 a nm²", "abbreviations": {"PhEt": "ethylbenzene, C8H10"}, "face": "Mo(321)", "about": "Part of a network of reactions for the thermal atomic layer deposition of Mo on itself. The slab was cut from the crystal at rev-vdW-DF2's lattice (a = 3.149 Å), and is 8.2 Å thick, with its lowest 45% of atoms held. It has narrow (110) terraces, between close-packed steps. In rev-vdW-DF2's tests of this slab with Cl, CO and an adatom, a finer k-mesh than the energies' moved an energy of adsorption by up to 0.02 eV (0.9%), a wider cell (where the site was the same) by 0.010 eV (0.5%), and more held layers by 0.007 eV (0.4%), where the percentages are of those energies' mean size.", "method": "Plane-wave PAW DFT in our DFT code. rev-vdW-DF2 made the structures and vibrations, from starts that learned potentials proposed, and r²SCAN+rVV10, optB88-vdW and RPBE are single points on those structures. optB88-vdW is close kin to rev-vdW-DF2, so their agreement shows little. RPBE has no dispersion, so it binds large fragments too weakly, to the slab and to each other. A star marks what is adsorbed. Energies are electronic, with no zero-point energy unless they say so. PET-MAD ran with D3 dispersion. The slab is Mo99, with its lowest 45 atoms held, in a cell of 1.67 nm² by 27.5 Å, with a dipole correction. Its k-mesh is 2×2 shifted for structures and 2×2 shifted for energies, which are extrapolated from a Gaussian smearing of 0.2 eV. Each energy had a search for lower electronic states. rev-vdW-DF2's also tested for a magnet, and the other methods have spin only where it found one. In a bond or a structure the slab's atoms are marked (s) and the layer's (l), and z is from the slab's highest atom under the layer alone. Atoms count as bonded within 1.22 times the sum of their covalent radii plus 0.1 Å, and hollows of different stacking aren't told apart. Wavenumbers are with the slab held still, so by the reduced mass the stretch of a bond to one of its atoms is too low, by up to about half where that atom is much the lighter. The layer is held still too, so the stretch of a heavy atom's bond to one of its light atoms can be several times too low. The layer's copies are spectators, and whatever the equation names is added to them. Every structure has that same count, which stay whole on the slab but are arranged anew, and its energy is taken against the layer alone, as its own search arranged it, which needn't be the lowest way. What is added can squeeze the spectators into the rest of a small cell, which can cost more than on a wide face at this coverage. Only a metal atom that is added, bare or in a complex, may bond to spectators, and not if one of its ligands is their like. Any other bond to one counts as another species, and so as another step. Whether such a layer would form, or last at a process's temperature, isn't tested here. Each reactant and product is at its lowest found, in a cell of its own with the whole layer.", "the_layer_alone_in_rev-vdW-DF2": {"copies_by_their_bonds": {"C to 1 Mo (×2); C to 2 Mo (×4)": 1, "C to 1 Mo (×3); C to 2 Mo (×4); H to 1 Mo": 1}}, "search": "The learned potential PET-MAD began 18 scans and 40 guesses with the bonds half made, tried tops in 64 further arrangements of the spectators, and refined the lowest. DFT tried 3 of its lowest paths, and a lower one may exist. Moves between sites, of the spectators too, are taken to be faster than the step.", "known_errors": ["Against 15 barriers of small molecules on Ru, Rh, Ir and NiAl, derived from measurements (three are those of functionals that match molecular beams, one of them RPBE), the mean absolute error was 0.41 eV (46% of the mean size) in rev-vdW-DF2, 0.50 (55%) in r²SCAN+rVV10, 0.35 (39%) in optB88-vdW and 0.16 (18%) in RPBE. On average rev-vdW-DF2 put the 7 from the gas 0.56 eV (77%) too low, the 5 splittings on the surface 0.29 eV (31%) too low and the 3 recombinations 0.28 eV (22%) too high. In rev-vdW-DF2, 29 differences between them of over 0.2 eV (0.87 on average) were 58% off, and 86% had the right sign. So rev-vdW-DF2 missed our pass mark (0.2 eV and 25%, with differences under 50% off and 85% right in sign). RPBE met it. Trends between faces are barely tested. No measured case had a halogen, a precursor or a large ligand, or was on Mo or a silicide.", "That check is of clean faces. Among spectators only two values were checked, water's binding among O on Ru and CO's barrier to burning among O on Rh (with 0.44 of a layer, against the measured 0.5), and the mean absolute error was 0.18 eV (20% of the mean size) in rev-vdW-DF2, 0.33 (37%) in r²SCAN+rVV10, 0.18 (21%) in optB88-vdW and 0.27 (30%) in RPBE. These are too few for a pass.", "A lower arrangement may exist. A fragment that is no step's reactant has seldom had such a start.", "Of 161 random states and tops on covered faces, a search twice as long from another seed found one lower by over 0.1 eV for 29 (18%), by 1.12 eV at most, and only a higher one for 25. It found one for 1 of the 2 that had none.", "In 14 random cases with no spin in the narrower cells, VASP's r²SCAN+rVV10 gave the saddles' heights over their two ends within 0.008 eV of this program's on average (1.0% of their mean size), and 0.04 eV at worst."], "outcome": "The top is a saddle that was converged on DFT's forces, with a negative curvature along its mode. DFT relaxations from its two sides gave the structures before and after it. Those could stop at 0.05 eV/Å, so either may be a shelf and no true minimum.", "top_above_the_reactants_eV": {"covered": {"rev-vdW-DF2": 0.37, "r²SCAN+rVV10": 0.39, "optB88-vdW": 0.41, "RPBE": 0.47, "range": "0.10 eV, 24% of their mean size (0.04 eV without RPBE)"}, "clean": {"rev-vdW-DF2": 0.31, "r²SCAN+rVV10": 0.3, "optB88-vdW": 0.37, "RPBE": 0.45}}, "top_above_the_free_molecule_eV": {"covered": {"rev-vdW-DF2": -1.46, "r²SCAN+rVV10": -1.74, "optB88-vdW": -1.43, "RPBE": -0.48, "range": "1.26 eV, 99% of their mean size (0.31 eV without RPBE)", "signs": "agree"}, "clean": {"rev-vdW-DF2": -1.45, "r²SCAN+rVV10": -1.75, "optB88-vdW": -1.39, "RPBE": -0.62}}, "top_above_the_products_eV": {"covered": {"rev-vdW-DF2": 0.99, "r²SCAN+rVV10": 1.08, "optB88-vdW": 1.01, "RPBE": 1.09, "range": "0.10 eV, 10% of their mean size (0.09 eV without RPBE)"}, "clean": {"rev-vdW-DF2": 0.91, "r²SCAN+rVV10": 0.98, "optB88-vdW": 0.95, "RPBE": 0.98}}, "reaction_energy_eV": {"covered": {"rev-vdW-DF2": -0.62, "r²SCAN+rVV10": -0.68, "optB88-vdW": -0.6, "RPBE": -0.62, "range": "0.08 eV, 13% of their mean size (0.08 eV without RPBE)", "signs": "agree"}, "clean": {"rev-vdW-DF2": -0.6, "r²SCAN+rVV10": -0.69, "optB88-vdW": -0.58, "RPBE": -0.54}}, "rise_of_the_top_from_the_clean_face_eV": {"rev-vdW-DF2": -0.01, "r²SCAN+rVV10": 0.01, "optB88-vdW": -0.04, "RPBE": 0.14, "range": "0.18 eV, of values near zero (0.05 eV without RPBE)", "signs": "differ, but only by RPBE's"}, "rates": {"about": "By transition-state theory, at kT/h over the highest in free energy of the top and the two sides, with no tunnelling, diffusion or count of equivalent paths. Where two fragments meet, a constant is per site, and is to be multiplied by both coverages. The adsorbate's atoms vibrate harmonically on a rigid slab, with imaginary modes and those under 50 cm⁻¹ raised to that, which understates the entropy of what is loosely bound. They leave out the layer's own vibrations and the entropy of its arrangements.", "°C": [200, 300, 400], "forward": {"rev-vdW-DF2_zero_point_change_to_the_top_eV": -0.13, "rev-vdW-DF2_prefactor_over_the_top_at_300_°C_per_s": "4.4e+12", "log10_rate_constant_per_s": {"rev-vdW-DF2": [10.0, 10.5, 10.9], "r²SCAN+rVV10": [9.8, 10.3, 10.7], "optB88-vdW": [9.6, 10.1, 10.6], "RPBE": [9.0, 9.7, 10.1], "range": [1.0, 0.8, 0.8], "range_without_RPBE": [0.4, 0.4, 0.3]}}, "backward": {"rev-vdW-DF2_zero_point_change_to_the_top_eV": -0.02, "rev-vdW-DF2_prefactor_over_the_top_at_300_°C_per_s": "3.2e+12", "log10_rate_constant_per_s": {"rev-vdW-DF2": [2.1, 4.0, 5.2], "r²SCAN+rVV10": [1.2, 3.2, 4.6], "optB88-vdW": [1.9, 3.8, 5.1], "RPBE": [1.1, 3.1, 4.5], "range": [1.0, 0.9, 0.7], "range_without_RPBE": [0.9, 0.8, 0.6]}}, "from_the_gas": {"about": "Of an ideal gas that is trapped at every collision, and then either leaves or takes this step, on 15 sites a nm². It assumes a free way to where the path begins, which may be a ready hole in the layer, so the real chance may be orders of magnitude lower.", "collisions_per_site_and_s_at_10_Pa": [12000.0, 11000.0, 10000.0], "log10_chance_per_collision_if_the_way_in_is_free": {"rev-vdW-DF2": [0.0, 0.0, 0.0], "r²SCAN+rVV10": [0.0, 0.0, 0.0], "optB88-vdW": [0.0, 0.0, 0.0], "RPBE": [0.0, -0.1, -0.4], "range": [0.0, 0.1, 0.4], "range_without_RPBE": [0.0, 0.0, 0.0]}}}, "in_rev-vdW-DF2": {"apart": {"HCOOH*": "O to 1 Mo (×2); C to 2 Mo", "H*": "H to 2 Mo", "COOH*": "O to 2 Mo; C to 2 Mo"}, "along_the_path": {"before": {"eV_against_the_top_on_the_structures_mesh": -0.02, "parting_C2–H3_Å": 1.22, "bonded": "O to 2 Mo; C to 2 Mo; H to 1 Mo"}, "top": {"eV_against_the_top_on_the_structures_mesh": 0.0, "parting_C2–H3_Å": 1.4, "bonded": "O to 2 Mo; C to 2 Mo; H to 1 Mo"}, "after": {"eV_against_the_top_on_the_structures_mesh": -0.79, "parting_C2–H3_Å": 2.94, "bonded": "O to 2 Mo; C to 2 Mo; H to 3 Mo"}}, "at_the_top": {"bonds_to_the_slab_Å": {"O1–Mo(s)": [2.22, 2.23], "C2–Mo(s)": [2.13, 2.55], "H3–Mo(s)": [1.84]}, "own_bonds_Å": {"O1–C2": 1.35, "C2–H3": 1.4, "C2–O4": 1.37, "O4–H5": 0.98}, "bader_charge_e": -0.96, "bader_charges_e": {"O1": -1.13, "C2": 0.81, "H3": -0.12, "O4": -1.07, "H5": 0.55}, "work_function_eV": {"the_layer_alone": 3.6, "with_it": 3.87}, "wavenumbers_cm-1": "453i 108 144 224 247 351 525 540 678 818 995 1101 1285 1630 3467", "to_the_nearest_spectators_Å": ["H5–H(l) 3.05", "O4–H(l) 3.45"], "structure_Å": "O1 0.00 0.00 1.52; C2 0.83 -1.00 1.15; H3 0.04 -2.14 0.94; O4 1.72 -1.32 2.15; H5 2.30 -2.01 1.76; Mo(s) 0.95 1.23 -0.07; Mo(s) -1.58 -0.08 -0.05; Mo(s) 0.54 -1.82 -0.80; H(l) 4.96 -3.24 2.62; H(l) 4.44 0.79 2.01"}}, "notes": ["Some of the clean face's values are from a cell of another width."], "doubts": ["The barrier to getting through the layer from the gas has no estimate here, and may be what limits this step."], "run_times": ["a search for a fragment's layers with the learned potential PET-MAD (225 atoms): 5,498 s on 16 vCPUs (AMD EPYC).", "anneals by molecular dynamics, and relaxations with a learned potential, and not DFT (135 atoms): 91 s on one shared H100.", "relaxations with a learned potential, and not DFT (135 atoms): 1 s on one shared H100.", "rev-vdW-DF2 relaxation of a slab in our DFT code, 4 runs (135 atoms): 321 to 758 s each on 16 vCPUs (AMD EPYC, Intel Xeon).", "rev-vdW-DF2 single point on a slab in our DFT code, with a search for lower electronic states, 3 runs (135 to 140 atoms): 79 to 1,043 s each on 16 vCPUs (AMD EPYC, Intel Xeon).", "a search for a fragment's poses with the learned potential PET-MAD (104 atoms): 499 s on 16 vCPUs (Intel Xeon).", "a search for a step's saddles with the learned potential PET-MAD, 2 runs (104 to 140 atoms): 1,055 to 2,742 s each on 16 vCPUs (AMD EPYC, Intel Xeon).", "a search for a fragment's poses among spectators with the learned potential PET-MAD (140 atoms): 814 s on 16 vCPUs (Intel Xeon).", "rev-vdW-DF2 search for a saddle and its ends in our DFT code, with the learned potential PET-MAD choosing the steps (140 atoms): 2,591 s on 16 vCPUs (Intel Xeon).", "r²SCAN+rVV10 single point on a slab in our DFT code, with a search for lower electronic states, 2 runs (135 to 140 atoms): 477 to 502 s each on 16 vCPUs (AMD EPYC, Intel Xeon).", "optB88-vdW single point on a slab in our DFT code, with a search for lower electronic states, 2 runs (135 to 140 atoms): 86 to 118 s each on 16 vCPUs (AMD EPYC, Intel Xeon).", "RPBE single point on a slab in our DFT code, with a search for lower electronic states, 2 runs (135 to 140 atoms): 60 to 190 s each on 16 vCPUs (AMD EPYC, Intel Xeon).", "rev-vdW-DF2 force constants of an adsorbate by finite differences in our DFT code (140 atoms): 1,064 s on 16 vCPUs (AMD EPYC)."]}